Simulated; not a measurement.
{"formula": "Ba2Mg(BO3)2", "space_group": "R-3m", "property": "point defect", "of": {"defect": "La on Ba's site"}, "method": {"name": "r²SCAN supercell at one k-point, searched from several starting structures in PBEsol, relaxed in VASP, given its energies by single points in our DFT code, corrected for its size, and set against HSE06's band edges", "program": "VASP 6.6.1 for the supercells' structures, with our DFT code for their energies, our DFT code for the band edges and the permittivity, and pydefect 0.10.1 for the correction", "known_error": "Twenty donors' levels were 0.15 eV from measured ones on average, but the seven deeper than 0.1 eV were 0.4 off and the worst 1.4; formation energies were 0.5 eV off for Schottky and Frenkel pairs, nearly all in halides, and a like calculation of neutral oxygen vacancies was 0.8 eV off. All those tests but the oxygen vacancies' had VASP's energies for the supercells, and not our DFT code's. The cells weren't relaxed again in our DFT code, which would usually change the energies only slightly. A capture's relaxation and emission peak are more sensitive to that."}, "notes": ["Charges from +1 to −1 were calculated, in a supercell of 66 atoms whose images lie 9.9 Å apart. There, at one mean-value k-point, away from Γ, VASP relaxed eleven defect structures with PBEsol, and then, with r²SCAN, the best at each charge that the defect held. A relaxation stops, often at its first step in the second functional, once it is predicted to gain under 4 meV more in the first or 8 meV in the second, and that gain is counted. One that runs out of steps may have up to 50 meV left. The size correction (after Kumagai and Oba) uses a static permittivity of 10.7 to 12.5 by axis.", "Where La has a partly filled d or f shell, its levels are less sure, since r²SCAN misplaces such a shell.", "The remaining notes are on the crystal's structure and ground state.", "The gap in r²SCAN is typically 20 to 30% too narrow, by our tests."], "caution": "Some of these results are doubtful; see the notes after them.", "values": {"host_band_gap_eV": 6.61, "stable_charges": [1, 0, -1], "transition_levels": [{"charges": "+1/0", "above_valence_band_eV": 5.28, "below_conduction_band_eV": 1.33}, {"charges": "0/-1", "above_valence_band_eV": 5.77, "below_conduction_band_eV": 0.83}], "formation_energy_with_fermi_level_at_valence_band_top_eV": {"+1": -3.21, "0": 2.07, "-1": 7.84}, "formation_energy_with_fermi_level_in_mid_gap_eV": 0.09, "growth_for_these_energies": {"favours_the_defect": "most", "chemical_potentials_from_elements_at_0_K_eV": {"La": -2.16, "Ba": -1.42}, "in_equilibrium_with": ["solid MgO from the Materials Project", "solid LaB₆ from the Materials Project", "solid LaBO₃ from the Materials Project", "solid La₂₆O₂₇(BO₃)₈ from the Materials Project"]}, "unpaired_electrons": {"+1": 0, "0": 1, "-1": 0}, "capture_of_a_carrier": {"charge_before": 0, "captures": "hole", "zero_phonon_line_eV": 5.28, "relaxation_energy_eV": 1.59, "mean_phonon_energy_meV": 90, "huang_rhys_factor": null, "classical_barrier_to_nonradiative_capture_eV": 2.15, "emission_peak_if_radiative_eV": 3.69, "emission_width_at_300_K_eV": 0.92}}, "structure": {"cell": {"a": 5.352, "c": 16.563}, "sites": [["Ba", "6c", 0, 0, 0.2238], ["Mg", "3a", 0, 0, 0], ["B", "6c", 0, 0, 0.4101], ["O", "18h", 0.1495, 0.8505, 0.5908]], "relaxed_in": "r²SCAN", "starting_structure": "a measured one from the Crystallography Open Database"}, "ground_state": {"method": "r²SCAN", "program": "our DFT code", "energy_above_hull_meV_per_atom": 0, "magnetic_order": "none"}, "notes_on_the_results": {"notes": ["Aligned by the mean electrostatic potential, HSE06's valence-band top lies 0.86 eV below r²SCAN's, and its conduction-band bottom 0.24 eV above r²SCAN's, whose gap is 5.50 eV with the supercell's settings. Unless it is said below, a deep level stays put while those edges move, so its depth changes by that edge's shift.", "The formation energies and levels are from single points in our DFT code with r²SCAN, at the same k-point, on the structures that VASP relaxed: the perfect cell's and the defect's at charges of +1, 0 and −1. The elements' energies are our DFT code's too, as the chemical potentials are. The structures, the spins, the orbitals that decide which states count and the relaxation that follows a capture are VASP's. So are r²SCAN's own gap and band edges above, and the energy by which the perfect crystal traps a carrier, which therefore compares only roughly with the energies here.", "At a charge of +1, it has 9 O at 2.61 to 2.79 Å and 4 B at 3.05 to 3.13 Å, where Ba had 9 O at 2.74 to 2.98 Å and 4 B at 3.08 to 3.14 Å. At a charge of 0, with one unpaired electron and 75% of the atoms' spin on one La and one B, it has 9 O at 2.58 to 3.10 Å and 4 B at 2.64 to 3.11 Å, where Ba had 9 O at 2.74 to 2.98 Å and 4 B at 3.08 to 3.14 Å (of which 1 O is now 3.39 Å away), and lies 0.3 Å off the site. At a charge of −1, it has 4 B at 2.43 to 3.10 Å, 7 O at 2.60 to 2.68 Å and 1 Mg at 3.29 Å, where Ba had 9 O at 2.74 to 2.98 Å and 4 B at 3.08 to 3.14 Å (of which 3 O are now 3.31 to 3.55 Å away), and lies 0.4 Å off the site.", "At a charge of 0 the defect can capture a hole from the valence-band top, which frees 5.28 eV. The atoms then move, by 5.9 amu^½ Å in mass-weighted distance, and give 1.59 eV to phonons, so the emission peaks at 3.69 eV. Of that relaxation, 0.44 eV is the correction for the cell's size, mostly for the ions' polarisation beyond it. The motion and its forces are only those within the cell. By the forces that set off that motion, the phonons' mean energy is 90 meV, and so the Huang–Rhys factor is 18. That makes the band 0.89 eV wide at half its height in the cold, and 0.92 eV at 300 K. The two states' parabolas cross 2.1 eV up, which is the classical barrier to capture without light. Any error in HSE06's gap passes into these energies. Stiff modes rule the phonons' mean energy, and far softer ones the atoms' motion, so that Huang–Rhys factor can't be trusted. The hole is taken from its band's edge, though by this method it first traps itself in this crystal, by 0.44 eV, which would lower the zero-phonon line by as much. In our tests in GaN, this method's emission peaks were 0.15 to 0.9 eV too low.", "O₂ is taken as no richer than at 1000 K and 1 bar, and all else is at 0 K. With the Fermi level less than 3.21 eV above the valence-band top its energy is below zero, so it would form until it had pushed the Fermi level back.", "By this method, the last electron at a charge of −1 is bound hardly more deeply, if at all, than one that traps itself in the perfect crystal, which gains 0.84 eV with its self-interaction avoided. So it may belong or pass to the host, and that charge may not be stable. Only the nearest neighbours are listed, so longer bonds may be left out. HSE06 often makes so wide a gap too narrow, by a few tenths of an eV or, in the widest, by over 2 eV, so levels may lie further from one edge or both than is given, and one just inside the true gap may be missed. The edges' error also passes into the formation energies of charged states, and of those with a shallow or localised carrier."]}, "run_times": {"this_property": ["Our DFT code, r²SCAN single point (11 atoms, 108 k-points): 3 s on 4 vCPUs (AMD EPYC 9R45).", "Our DFT code, HSE06 single point with band energies (11 atoms, 50 k-points, bands at 1 k-point): 16 s on 16 vCPUs (AMD EPYC).", "Our DFT code, r²SCAN single point with band energies (11 atoms, 196 k-points, bands at 4 k-points): 7 s on 4 vCPUs (AMD EPYC).", "Our DFT code, r²SCAN DFPT Γ-point phonons, permittivity and Born charges with their ground state (11 atoms, 108 k-points, further k-points of its own for the field's response): 48 s on 4 vCPUs (Intel Xeon 6975P-C).", "pydefect, finite-size charge corrections, 13 runs: 2 to 3 s each on 4 vCPUs, summing to 28 s.", "Our DFT code, r²SCAN single point, 4 runs (66 atoms, 1 k-point): from 15 s to 27 s (spin-polarised) on 4 vCPUs, summing to 74 s.", "Its runs, timed or not, include those on the perfect crystal, and any on an element, but not those behind its hull of competing phases."]}}